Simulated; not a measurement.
{"formula": "C2H2AgClN2S2", "space_group": "P2_12_12_1", "property": "surface energy and band edges", "of": {"face": "(0 1 0)", "termination": "H (out of NH), with Cl at 0.30 Å, S at 0.56 Å, AgC at 0.79 Å, N (out of NH) at 2.04 Å and C at 2.26 Å beneath it as cut"}, "method": {"name": "r²SCAN+rVV10 on a slab, with HSE06 for the band edges that are marked so", "program": "dft", "known_error": "In our tests on ten faces, ionisation energies were on average 0.4 eV off in HSE06 and 0.8 in r²SCAN, and up to 1.1 and 1.7 too low (MgO), and seven faces' affinities 0.3 and 0.4 eV off on average, and up to 0.9 and 1.2; the surface energy is untested."}, "notes": ["Layers, chains or molecules can stay where the learned potential left them, with forces under the limit, so the outer atoms' moves are unsure.", "The cut isn't flat, but goes round some atoms.", "The cut breaks 2.8 Ag–S (2.51 Å) bonds per nm², for the two new faces together.", "The slab is bare and stoichiometric. A learned potential (PET-OMat) chose its cut and starting positions, from which r²SCAN+rVV10 relaxed it, with its middle held. A reconstruction may have been missed.", "The remaining notes are on the crystal's structure and ground state.", "r²SCAN+rVV10 puts Cu's and Ag's filled d levels too high, so such a compound's gap is typically 0.6 to 1.1 eV too narrow, and can close."], "values": {"surface_energy_J_per_m2": 0.3, "ionisation_energy_eV": 5.72, "electron_affinity_eV": 3.09, "ionisation_energy_hse06_eV": 6.24, "electron_affinity_hse06_eV": 2.73, "gap_at_face_eV": 2.63, "tensile_surface_stress_averaged_over_directions_N_per_m": -0.1, "outer_atoms_move_out_from_slab_middle_A": {"H": 0.01}}, "structure": {"cell": {"a": 3.854, "b": 8.415, "c": 18.493}, "sites": [["Ag", "4a", 0.035, 0.0306, 0.1881], ["C", "4a", 0.0315, 0.0264, 0.9415], ["C", "4a", 0.2266, 0.3537, 0.6482], ["N", "4a", 0.0465, 0.8799, 0.962], ["N", "4a", 0.099, 0.2855, 0.5887], ["H", "4a", 0.1313, 0.1227, 0.974], ["H", "4a", 0.0963, 0.1645, 0.58], ["S", "4a", 0.0775, 0.74, 0.2181], ["S", "4a", 0.1583, 0.5565, 0.6422], ["Cl", "4a", 0.0245, 0.4129, 0.9048]], "relaxed_in": "r²SCAN+rVV10", "starting_structure": "a measured one from the Crystallography Open Database", "slab": {"atoms": 120, "thickness_A": 25.2, "surface_cell": {"a": 3.85, "b": 18.49, "gamma": 90.0}}}, "ground_state": {"method": "r²SCAN+rVV10", "program": "dft", "energy_above_hull_meV_per_atom": 237, "magnetic_order": "none"}, "notes_on_the_results": {"notes": ["Another cut of this face gives 0.33 J/m²."]}, "run_times": {"this_property": ["The learned potential PET-OMat, first guess at the structure, which DFT may not use (40 atoms): 13 s on 4 vCPUs (Intel Xeon).", "The learned potential PET-OMat, screening and relaxations of candidate slabs, 4 runs: from 2.9 min (at most 128 atoms, 1 face) to 18 min (at most 128 atoms, 10 faces) on 16 vCPUs (AMD EPYC), summing to 41 min.", "r²SCAN+rVV10 relaxation in a fixed cell, 10 runs (cell with vacuum): from 37 s (40 atoms, 10 k-points, 9 steps) to 2.5 min (80 atoms, 5 k-points, 9 steps) on 16 vCPUs (Intel Xeon), summing to 15 min.", "r²SCAN+rVV10 single point, 17 runs: from 13 s (40 atoms, 8 k-points, cell with vacuum) to 1.8 min (120 atoms, 12 k-points, cell with vacuum) on 16 vCPUs (Intel Xeon), summing to 12 min.", "r²SCAN+rVV10 single point with band energies, 6 runs: from 12 s (40 atoms, 18 k-points, bands at 1 k-point) to 3.5 min (120 atoms, 12 k-points, bands at 15 k-points, cell with vacuum) on 16 vCPUs (Intel Xeon), summing to 12 min.", "HSE06 single point with band energies (40 atoms, 24 k-points, bands at 2 k-points): 49 s on 32 vCPUs (AMD EPYC).", "HSE06 single point, 4 runs (cell with vacuum): from 76 s (40 atoms, 8 k-points) to 3.5 min (80 atoms, 4 k-points) on 16 vCPUs (Intel Xeon), summing to 9.8 min.", "Together these used 24 vCPU-hours.", "These runs were for 6 cuts of its faces together."]}}